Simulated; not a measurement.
{"formula": "CuAlZrS4", "space_group": "Imma", "property": "orbital make-up of the electronic states", "method": {"name": "r²SCAN, with Löwdin's projections of the states", "program": "our DFT code", "known_error": "In our tests on 61 crystals, our DFT code and VASP agreed within 0.05 eV on a centre and 1 point on a share nine times in ten, but another choice of orbitals often changes a share by 10 to 60% of itself, and typically moves a centre by 0.1 eV, or by 0.3 for an early metal's d and 0.7 for a metal's p."}, "notes": ["Our DFT code projects the states on free atoms' orbitals, made orthogonal by Löwdin's method, and our own script averages over energy, so counts and shares are approximate.", "A shell's centre is the mean energy of the middle 80% of its filled states, over all its element's atoms, and its marks are the means around their 10% and 90% points. Its count includes its share of the bonds, so a formally empty shell has one too.", "Energies are from the valence-band top, and states are counted down to −12 eV, or −17 for Al 3p, Zr 4d and S 3p. A shell may have gaps between its marks, so its centre is a mean and needn't be a level. Weight in a distant band can pull a mark far out, and the centre too.", "The shares of the highest filled and the lowest empty state are means over any states that are degenerate with them. Those within 0.3 eV can differ, since a flatter band nearby can outweigh that state.", "The rest of the states lies in shells that aren't named, such as most elements' outer s, or in no orbital, as between the atoms. Most metals' empty p shells aren't projected on, so their neighbours' counts and shares take in part of that weight.", "The remaining notes are on the crystal's structure and ground state.", "r²SCAN puts Cu's and Ag's filled d levels too high, so such a compound's gap is typically 0.6 to 1.1 eV too narrow, and can close."], "structure": {"cell": {"a": 7.148, "b": 7.246, "c": 10.286}, "sites": [["Cu", "4e", 0, 0.25, 0.633], ["Al", "4c", 0.25, 0.25, 0.25], ["Zr", "4a", 0, 0, 0], ["S", "8h", 0, 0.0229, 0.2498], ["S", "8i", 0.2497, 0.25, 0.4929]], "relaxed_in": "r²SCAN", "starting_structure": "a calculated one from the Alexandria database"}, "values": {"filled_shells": {"Cu 3d": {"electrons_per_atom": 9.7, "centre_eV": -1.62, "lower_mark_eV": -3.6, "upper_mark_eV": -0.6}, "Al 3p": {"electrons_per_atom": 1.7, "centre_eV": null, "lower_mark_eV": null, "upper_mark_eV": -2.7}, "Zr 4d": {"electrons_per_atom": 2.5, "centre_eV": null, "lower_mark_eV": null, "upper_mark_eV": -1.1}, "S 3p": {"electrons_per_atom": 4.7, "centre_eV": -3.44, "lower_mark_eV": -5.6, "upper_mark_eV": -1.2}}, "shares_within_0.3_eV_of_the_valence_band_top_percent": {"S 3p": 52, "Cu 3d": 41, "Zr 4d": 2, "Al 3p": 1, "the rest": 3}, "shares_within_0.3_eV_of_the_conduction_band_bottom_percent": {"Zr 4d": 65, "S 3p": 12, "Cu 3d": 5, "the rest": 18}, "shares_of_the_highest_filled_state_percent": {"S 3p": 59, "Cu 3d": 38, "the rest": 2}, "shares_of_the_lowest_empty_state_percent": {"Zr 4d": 75, "S 3p": 4, "the rest": 21}}, "ground_state": {"method": "r²SCAN", "program": "our DFT code", "energy_above_hull_meV_per_atom": 46, "magnetic_order": "none"}, "notes_on_the_results": {"notes": ["Part of Al 3p lies far down, among the s bands, which pull its lower mark down to −13.6 eV, and can pull its centre too, which comes out at −7.74 eV, so neither is given as a value.", "Part of Zr 4d lies far down, among the s bands, which pull its lower mark down to −11.0 eV, and can pull its centre too, which comes out at −4.10 eV, so neither is given as a value."]}, "run_times": {"this_property": ["Our DFT code, r²SCAN single point with density of states (14 atoms, 5×5×5 k-mesh, 10×10×10 k-mesh for the density of states): 23 s on 16 vCPUs (AMD EPYC)."]}}